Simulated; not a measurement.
{"formula": "GaMoO4", "space_group": "I4_1md", "property": "surface energy and band edges", "of": {"face": "(3 1 0)", "terminations": ["2 O, with 2 O at 0.20 Å, GaMo at 0.41 Å and 2 O at 0.81 Å beneath it as cut", "2 O, with GaMo at 1.22 Å beneath it as cut"]}, "method": {"name": "r²SCAN+U (U = 2.7 eV on Mo) on a slab", "program": "dft", "known_error": "Magnets with a gap are untested, and on ten faces of other crystals ionisation energies were on average 0.8 eV too low in r²SCAN and 0.4 eV off in HSE06, and up to 1.7 and 1.1 too low. No slab in those tests had a U."}, "notes": ["Those differ slightly, which adds to the error of any difference between the runs, and can by itself fail a check.", "The slab was started in the crystal's magnetic order, and no other was tried at the face.", "The band edges are the crystal's own, and leave out the face's states in the gap, which either side may hold.", "The moments are sizes, for each element's outermost atoms, however deep those lie. Each is within a sphere whose radius is about 0.4 of its atom's shortest bond, so a change in that bond at the face changes the value by that alone.", "The cut isn't flat, but goes round some atoms.", "The cut breaks 6.4 Ga–O (1.96 Å) and 6.4 Mo–O (1.89 Å) bonds per nm², for the two new faces together.", "The slab's two sides differ, so its energy and stress are their means, and any pair of numbers is in the order of the terminations.", "The slab is bare and stoichiometric. A learned potential (PET-OMat) chose its cut and starting positions, from which r²SCAN+U relaxed it, with its middle held. A reconstruction may have been missed.", "The remaining notes are on the crystal's structure and ground state.", "The gap in r²SCAN+U may be too narrow, but a U on Mo or W can also open a gap in a crystal that is really a metal.", "r²SCAN+U can choose the wrong magnetic order, or give one to a crystal that really has none.", "A U can give moments to a compound with one d electron that really has none, as it does the metal SrVO₃, and VO₂, whose ions really pair."], "caution": "Some of these results are doubtful; see the notes after them.", "values": {"mean_surface_energy_J_per_m2": 0.97, "ionisation_energy_eV": [7.06, 6.84], "electron_affinity_eV": [4.84, 4.62], "filled_surface_states_above_valence_top_eV": 0.8, "mean_tensile_surface_stress_averaged_over_directions_N_per_m": 2.0, "outer_atoms_move_out_from_slab_middle_A": [{"O": 0.25}, {"O": {"least": -0.18, "greatest": 0.05}}], "moment_within_spheres_of_topmost_atoms_μB": [{"Mo": 0.45}, {"Mo": 0.45}], "their_moment_within_spheres_in_the_crystal_μB": [{"Mo": 0.54}, {"Mo": 0.54}]}, "structure": {"cell": {"a": 6.411, "c": 6.196}, "sites": [["Ga", "4a", 0, 0, 0], ["Mo", "4a", 0, 0, 0.4819], ["O", "8b", 0, 0.1938, 0.2479], ["O", "8b", 0, 0.206, 0.7631]], "relaxed_in": "r²SCAN+U (U = 2.7 eV on Mo)", "starting_structure": "a calculated one from the Alexandria database", "slab": {"atoms": 108, "thickness_A": 18.2, "surface_cell": {"a": 6.2, "b": 10.6, "gamma": 107.0}}}, "ground_state": {"method": "r²SCAN+U", "program": "dft", "energy_above_hull_meV_per_atom": 20, "magnetic_order": "antiferromagnetic"}, "notes_on_the_results": {"notes": ["A calculation of the band edges in HSE06 failed.", "In the slab's middle, the orbitals that have a U started from the crystal's own filling. Near its faces they went on from a thinner slab's, which had started from that too. The free atoms were slightly shaken. Some or all of the outer Mo ions ended in another filling than the crystal's. The outer ions' other fillings weren't searched, and one may lie lower."]}, "run_times": {"this_property": ["The learned potential PET-OMat, first guess at the structure, which DFT may not use (12 atoms): 10 s on 4 vCPUs (Intel Xeon).", "The learned potential PET-OMat, screening and relaxations of candidate slabs, 3 runs (at most 96 atoms): from 67 s (1 face) to 7.0 min (13 faces) on 16 vCPUs, summing to 10 min.", "r²SCAN+U relaxation in a fixed cell, 12 runs (spin-polarised): from 16 s (12 atoms, 96 k-points, 5 steps) to 4.2 min (108 atoms, 6 k-points, cell with vacuum, 9 steps) on 16 vCPUs (AMD EPYC), summing to 22 min.", "r²SCAN+U single point, 3 runs (12 atoms, spin-polarised): from 16 s (128 k-points) to 23 s (96 k-points) on 4 vCPUs (AMD EPYC), summing to 60 s.", "r²SCAN+U single point, 15 runs (spin-polarised, cell with vacuum): from 19 s (36 atoms, 9 k-points) to 8.2 min (108 atoms, 8 k-points) on 16 vCPUs (AMD EPYC), summing to 24 min.", "r²SCAN+U single point with band energies, 4 runs (spin-polarised, cell with vacuum): from 2.1 min (60 atoms, 16 k-points, bands at 38 k-points) to 3.7 min (108 atoms, 8 k-points, bands at 17 k-points) on 16 vCPUs (AMD EPYC), summing to 11 min.", "r²SCAN+U single point with band energies (12 atoms, 4×4×4 k-mesh, bands at 1 k-point, spin-polarised): 12 s on 4 vCPUs (AMD EPYC).", "HSE06 single point with band energies (12 atoms, 4×4×4 k-mesh, bands at 1 k-point, spin-polarised): 36 s on 16 vCPUs (Intel Xeon).", "PBEsol+U single point, 2 runs (12 atoms, 3×3×3 k-mesh, spin-polarised): 5 to 6 s each on 4 vCPUs.", "PBEsol+U search for the lowest filling of the orbitals (12 atoms, 3×3×3 k-mesh, spin-polarised, light settings): 9 s on 4 vCPUs (AMD EPYC 9R45).", "HSE06 single point with band energies (12 atoms, 4×4×4 k-mesh, bands at 2 k-points, spin-polarised): 71 s on 16 vCPUs (Intel Xeon 6975P-C).", "HSE06 single point, 3 runs (spin-polarised, cell with vacuum): from 15 min to 38 min (both of those: 36 atoms, 9 k-points) on 16 vCPUs (AMD EPYC), summing to 77 min.", "HSE06 single point, unfinished (72 atoms, 4 k-points, spin-polarised, cell with vacuum): 5.0 h on 16 vCPUs (AMD EPYC).", "Together these used 119 vCPU-hours.", "These runs were for 5 cuts of its faces together."]}}